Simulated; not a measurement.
{"formula": "ZnTe", "space_group": "F-43m", "property": "point defect", "of": {"defect": "Ti on Zn's site"}, "method": {"name": "DD-RSH-CAM supercell at one k-point, with the atoms relaxed from where r²SCAN+rVV10 left them after a search in PBEsol, and corrected for its size, with r²SCAN+rVV10's changes of energy in a larger supercell of 128 atoms", "program": "VASP 6.6.1, with our DFT code for the band gap and the permittivities, and pydefect 0.10.1 for the correction", "known_error": "Only four levels of V to Ni in semiconductors were checked, which were 0.5 eV from measured ones on average and up to 1.2; those tests had no larger supercell and no relaxation in the hybrid. This method failed a later check on 3d metals on a host atom's site, though it would have passed without the cases in Ge. It missed 4 of 13 measured levels, and we allowed at most a fifth. With each missed one put at a band edge, it was off by 27% of the gap on average, and a guess of mid-gap by 28%. That leaves out 32 more, which it hadn't settled or hadn't been run for. Of the 8 in hosts other than Ge it missed 1, and was off by 19%, against that guess's 23%."}, "notes": ["Charges from +2 to −4 were calculated, in a supercell of 54 atoms whose images lie 12.9 Å apart. There, at one mean-value k-point, away from Γ, VASP relaxed 28 defect structures with PBEsol, and then, with r²SCAN+rVV10, the best at each charge that the defect held. A relaxation stops, often at its first step in the second functional, once it is predicted to gain under 4 meV more in the first or 8 meV in the second, and that gain is counted. One that runs out of steps may have up to 50 meV left. The size correction (after Kumagai and Oba) uses a static permittivity of 10.3.", "Where Ti has a partly filled d or f shell, its levels are less sure, since its starting structures and spins come from semilocal functionals, and a hybrid too can misplace such a shell.", "Each charge's spin was chosen at a k-point that splits degenerate levels, and in PBEsol unless another came close there, so a higher one may be the true one. Only the nearest neighbours are listed, so longer bonds may be left out.", "The remaining notes are on the crystal's structure and ground state.", "The gap in r²SCAN+rVV10 is typically 20 to 30% too narrow, by our tests.", "With spin–orbit coupling a gap in r²SCAN+rVV10 is usually too narrow, so it needn't be nearer the real one than the gap without."], "values": {"host_band_gap_eV": 2.8, "stable_charges": [1, 0], "transition_levels": [{"charges": "+1/0", "above_valence_band_eV": 0.86, "below_conduction_band_eV": 1.95}], "capture_of_a_carrier": {"charge_before": 1, "captures": "electron", "zero_phonon_line_eV": 1.95, "relaxation_energy_eV": 0.25, "mean_phonon_energy_meV": 20, "huang_rhys_factor": 12.3, "classical_barrier_to_nonradiative_capture_eV": 2.86, "emission_peak_if_radiative_eV": 1.69, "emission_width_at_300_K_eV": 0.28}}, "structure": {"cell": {"a": 6.082}, "sites": [["Zn", "4a", 0, 0, 0], ["Te", "4c", 0.25, 0.25, 0.25]], "relaxed_in": "r²SCAN+rVV10", "starting_structure": "a measured one from the Crystallography Open Database"}, "ground_state": {"method": "r²SCAN+rVV10", "program": "our DFT code", "energy_above_hull_meV_per_atom": 0, "magnetic_order": "none"}, "notes_on_the_results": {"notes": ["VASP then relaxed the perfect cell and seven of the defect's structures in DD-RSH-CAM, on the same lattice but without dispersion forces. The perfect cell's atoms hardly moved. The valence-band top is the perfect cell's highest level, moved by r²SCAN's step from its k-point to the true top, and the gap of 2.8 eV is DD-RSH-CAM's by our DFT code. These values leave out spin–orbit coupling, which narrows the ground state's gap by 0.28 eV. DD-RSH-CAM's share of exact exchange falls from 100% at short range to 13% at long range, which is the inverse of the crystal's electronic permittivity, and is half way between at 0.4 Å.", "With r²SCAN+rVV10, VASP also relaxed the states that are stable or nearly so in a larger supercell, of 128 atoms whose images lie 17.2 Å apart, and corrected them likewise. That changed their energies by −0.01 eV at +2, +0.02 eV at +1, 0.00 eV at 0 and +0.02 eV at −1. DD-RSH-CAM wasn't run in that cell, and its energies at those charges are given the same changes.", "As the Fermi level rises through the gap, the defect's charge goes from +1 to 0. (+1/0) lies 0.86 eV above the valence-band top and 1.95 eV below the conduction-band bottom. No negative state was found to be stable in the gap (though the crossing (0/−1) lies only 0.36 eV inside the conduction band).", "Counting from the valence-band top, the study from r²SCAN+rVV10's energies, in HSE06's gap of 2.3 eV, has (+2/+1) at 0.15 eV; (+1/0) at 0.77 eV. That puts (+2/+1) 2.17 eV and (+1/0) 1.55 eV below HSE06's conduction-band bottom.", "At a charge of +1, with one unpaired electron and 89% of the atoms' spin on one Ti, it has 4 Te at 2.67 Å, where Zn had 4 Te at 2.63 Å. At a charge of 0, with two unpaired electrons and 93% of the atoms' spin on one Ti, it has 4 Te at 2.75 Å, where Zn had 4 Te at 2.63 Å.", "The defect's own relaxation in DD-RSH-CAM gained 0.02 eV at +2, 0.01 eV at +1, 0.00 eV at 0, 0.01 eV at −1, 0.12 eV at −2 and 1.33 eV at −4.", "At a charge of +1 the defect can capture an electron from the conduction-band bottom, which frees 1.95 eV. The atoms then move, by 2.2 amu^½ Å in mass-weighted distance, and give 0.25 eV to phonons, so the emission peaks at 1.69 eV. Of that relaxation, 0.06 eV is the correction for the cell's size, mostly for the ions' polarisation beyond it. The motion and its forces are only those within the cell. By the forces that set off that motion, the phonons' mean energy is 20 meV, and so the Huang–Rhys factor is 12. That makes the band 0.17 eV wide at half its height in the cold, and 0.28 eV at 300 K. The two states' parabolas cross 2.9 eV up, which is the classical barrier to capture without light. Any error in DD-RSH-CAM's gap passes into these energies. Stiff modes rule the phonons' mean energy, so the Huang–Rhys factor is a lower bound. This isn't the light of a transition within Ti's own d or f shells, which wasn't calculated. This hybrid's light wasn't checked against measurement.", "The functionals r²SCAN+rVV10, HSE06 and DD-RSH-CAM agree that this defect can turn positive (a donor level), but not on its charges: in r²SCAN+rVV10 it is stable at a charge of +2, +1 and 0; in HSE06 and DD-RSH-CAM at +1 and 0. A level counts here however deep it is, and needn't dope the crystal. The one level that can be compared is (+1/0): r²SCAN+rVV10, HSE06 and DD-RSH-CAM put it 33%, 29% and 31% of the way up their gaps, and differ by 4% of the gap. These results aren't independent: each hybrid starts from r²SCAN+rVV10's structures and spins and tries no other charge, and r²SCAN+rVV10 takes HSE06's band edges.", "Across a series of dopants on Zn's site in this crystal, r²SCAN+rVV10 and HSE06 agree on the trend of the levels that both give as values. Among 5 dopants, 13 pairs of those levels have the same charges and lie at least 5% of the gap apart in some functional, and both put 13 of these pairs in the same order. That leaves out any level that one of them doesn't settle, on which they may agree less. On whether a dopant can turn positive, negative, both or neither anywhere in the gap, they agree for 4 of the 5 whose stable charges both give. DD-RSH-CAM has too few of those levels to be compared."]}, "run_times": {"this_property": ["Our DFT code, r²SCAN DFPT permittivity and Born charges with their ground state (2 atoms, 7×7×7 k-mesh, further k-points of its own for the field's response): 11 s on 4 vCPUs (AMD EPYC).", "Our DFT code, RPA@r²SCAN dielectric matrix at one q-point with its ground state (2 atoms, 2×2×2 k-mesh, 505 empty bands, 150 eV screening cutoff): 3 s on 4 vCPUs (AMD EPYC).", "Our DFT code, DD-RSH-CAM single point (2 atoms, 6×6×6 k-mesh): 6 s on 16 vCPUs (AMD EPYC).", "Our DFT code, DD-RSH-CAM's screened stand-in single point with band energies (2 atoms, 6×6×6 k-mesh, bands at 3 k-points): 15 s on 16 vCPUs (AMD EPYC).", "Our DFT code, r²SCAN single point, 2 runs (2 atoms): 4 s (6×6×6 k-mesh) and 5 s (9×9×9 k-mesh) on 4 vCPUs (AMD EPYC).", "Our DFT code, r²SCAN single point with band energies, 3 runs (2 atoms): from 3 s (6×6×6 k-mesh, bands at 9 k-points) to 4 s (6×6×6 k-mesh, bands at 45 k-points) on 4 vCPUs (AMD EPYC), summing to 10 s.", "Our DFT code, HSE06 single point with band energies (2 atoms, 6×6×6 k-mesh, bands at 3 k-points): 14 s on 16 vCPUs (AMD EPYC).", "Our DFT code, r²SCAN DFPT Γ-point phonons, permittivity and Born charges with their ground state (2 atoms, 7×7×7 k-mesh, further k-points of its own for the field's response): 13 s on 4 vCPUs (AMD EPYC).", "pydefect, finite-size charge corrections, 39 runs: 1 to 4 s each on 4 vCPUs, summing to 90 s.", "Its runs, timed or not, include those on the perfect crystal, and the semilocal search for the defect's structures."]}}